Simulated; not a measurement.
{"molecule": "As(vinyl)3", "what": "How trivinylarsine ionises, takes up an electron and breaks into ions, in the gas", "formula": "C6H9As", "ligands": {"vinyl": "vinyl"}, "about": "Each species is calculated as one molecule in vacuum, in its lowest form found. Molecules are chosen to fill series, and some have never been made.", "series": ["The ions of M(vinyl)3, in the gas", "The ions of AsX3, in the gas", "The ions of AsH₃₋ₙ(vinyl)ₙ, in the gas", "The ions of As(vinyl)ₙ, in the gas", "Ions by the loss of vinyl from M(vinyl)3, in the gas", "Ions by the loss of X from AsX3, in the gas", "Ions by the loss of vinyl from As(vinyl)ₙ, in the gas"], "method": {"program": "PySCF 2.15.1, with density fitting. Our own code converges most of its orbitals, by direct minimisation, moves the atoms, and does some of its sums in a faster order.", "structures": "Relaxed in ωB97X-D3(BJ) and def2-TZVP (def2-SVP on C and H past 12 atoms), with core potentials beyond Kr, and with diffuse s and p functions for an anion. Differences of its forces gave the harmonic vibrations. Hirshfeld's charges and spins rest on spherical, spin-restricted Hartree–Fock atoms in their ground configurations, with fractional fillings.", "search": "A neutral's shapes, conformers and spins were searched with the learned potential OrbMol-v2, and then with DFT. Each ion was relaxed in its likely spins, first in def2-SVP, from the neutral's structure, from forms that the potential proposed and, with up to 8 atoms, from stretched and bent ones. It's the lowest form that any start reached, even if its bonds changed. Other isomers weren't searched for, and may lie lower.", "energies": "Differences of single points on those structures, with all electrons and scalar relativity (X2C), in x2c-TZVPPall with diffuse s, p and d functions (on H, x2c-TZVPall with a diffuse s). Each electronic state is the lowest found in ωB97X-D3(BJ), and the other methods start from it. Open shells are unrestricted, and so is a singlet where that was found to lower it. The main method is ωB97M-V, whose VV10 term is added after convergence, and B2GP-PLYP is a double hybrid. Each species has the spin that is lowest in ωB97M-V, unless all three other functionals put another lower. PBE0, and r²SCAN more so, tend to spread a hole or an extra electron too widely, which makes such ions too stable. An anion counts only if it holds its electron, in ωB97M-V and at its own structure, since the energy of one that doesn't depends on the basis.", "CCSD(T)": "On BHandHLYP's determinant of the same state, in x2c-QZVPPall with diffuse s to f functions (on H, x2c-TZVPPall with diffuse s and p). The empty orbitals are cut to the natural ones with fillings over about 10⁻⁴, and MP2 adds the rest. The valence is correlated, with the outer core of groups 1 to 12 and the filled d shell of groups 13 and 14. It isn't extrapolated to a complete basis.", "shared_terms": "Every method's value includes the same spin–orbit shift, from two-component X2C with Boettger's screening, in a split-valence basis, with 30% exact and 70% non-collinear Slater exchange, whose spin part is scaled where a transition metal's spin would otherwise change. In tests that scaling itself lowered a state by up to 0.14 eV (2% of an ionisation energy), and which states had it isn't recorded. The shift can also miss much of a degenerate level's lowering, which matters most in small radicals of heavy metals. Adiabatic values and thresholds are for 0 K, with the same unscaled zero-point energies. Vertical ones have none. An affinity is positive where the anion lies below the neutral.", "neutrals_whose_search_was_refined_in_PBE0-D3(BJ)_in_dft": ["As(vinyl)3", "As(vinyl)2", "C2H3"]}, "checks_against_measurements": ["On 58 measured vertical ionisation energies of main-group molecules (all closed-shell, and mostly halides, hydrides and organics), ωB97M-V is off by a mean of 0.14 eV (1.3%), which passes the limit of 3% that was set beforehand, as do its trends. It had no case like this one, so this counts as unchecked.", "On 34 measured adiabatic ionisation energies of main-group molecules (mostly small hydrides, halides and alkyls, and none of Ga, In, Sn or Zn), ωB97M-V is off by a mean of 0.16 eV (1.6%), which passes the limit of 3% that was set beforehand, as do its trends. It had no case like this one, so this counts as unchecked.", "On 16 measured thresholds of dissociative ionisation (of halomethanes, three hydrides and three carbonyls), ωB97M-V is off by a mean of 0.25 eV (2.1%), which passes the limit of 3% that was set beforehand, as do its trends. It had no case like this one, so this counts as unchecked.", "Vertical affinities and the other thresholds have no check of their own."], "check_of_the_search": "120 of these molecules, of up to 25 atoms, were drawn at random and calculated again from other starts, with twice the search. Of 63 main-group ones, 59 kept their ionisation energies and adiabatic affinity within 0.05 eV (about 0.5% of an ionisation energy), and in 1 a value changed by over 0.2 eV or only one search found the ion. Of 57 with a transition metal, 54 kept their ionisation energies and adiabatic affinity within 0.05 eV (about 0.5% of an ionisation energy), and in none a value changed by over 0.2 eV or only one search found the ion.", "check_in_a_second_code": "Psi4 1.11 repeated ωB97M-V's single points for 56 small molecules drawn at random, from its own first guess and with no search for the electronic state. Of 99 adiabatic ionisation energies and affinities, 88 agree within 0.02 eV (about 0.2% of an ionisation energy, or 1% of an affinity), and 9 differ by over 0.1 eV. In 8 of those Psi4's total energies are the higher, as they would be if it stopped in a higher state. The median difference is 0.3 meV. ", "ionisation": {"vertical_ionisation_energy": {"eV": {"ωB97M-V": 8.61, "PBE0-D3(BJ)": 8.46, "r²SCAN-D4": 8.39, "B2GP-PLYP-D3(BJ)": 8.58, "CCSD(T)": 8.71}, "agreement": "They agree on its sign, and span 0.32 eV (4% of ωB97M-V's).", "of_which_eV": {"spin–orbit": 0.0}}, "adiabatic_ionisation_energy": {"eV": {"ωB97M-V": 7.86, "PBE0-D3(BJ)": 7.68, "r²SCAN-D4": 7.64, "B2GP-PLYP-D3(BJ)": 7.84, "CCSD(T)": 7.93}, "agreement": "They agree on its sign, and span 0.29 eV (4% of ωB97M-V's).", "of_which_eV": {"zero-point": 0.0, "spin–orbit": 0.0}}, "the_ion's_relaxation_from_the_neutral's_structure_in_ωB97M-V_eV": -0.76, "the_orbital_that_is_emptied_in_ωB97M-V": {"percent_on": {"As 4p": 49, "C 2p": 31, "As 4s": 11, "H 1s": 6}, "rms_radius_Å": 2.0, "without_that_electron_it_is_a": "doublet"}}, "attachment": {"notes": ["At the neutral's structure, As(vinyl)3⁻ isn't bound in these calculations, so no vertical affinity is given.", "The lowest form found of As(vinyl)3⁻ doesn't hold its electron in ωB97M-V."]}, "breaking": {"a_threshold_is": "The least energy that an electron has to bring, for two parts at rest in their lowest forms. An ion can appear later than that, since no barrier or rate of breaking is calculated, and attachment happens only at the molecule's resonances, which aren't calculated either. A negative threshold means that the step gives out energy. To break a bond into neutrals or an ion pair, an electron usually has to excite the molecule first, which can take several eV more than the energy given. Only the breaks that are listed were calculated, and another, such as one within a ligand or the loss of H2 or HX, may need less.", "breaks": [{"parts": [{"species": "As(vinyl)2", "name": "divinylarsenic", "spins": {"As(vinyl)2": "doublet", "As(vinyl)2⁺": "singlet", "As(vinyl)2⁻": "singlet"}, "in_ωB97M-V_eV": {"adiabatic ionisation energy": 7.35, "adiabatic electron affinity": 1.25}}, {"species": "C2H3", "name": "vinyl radical", "spins": {"C2H3": "doublet", "C2H3⁺": "singlet", "C2H3⁻": "singlet"}, "in_ωB97M-V_eV": {"adiabatic ionisation energy": 8.45, "adiabatic electron affinity": 0.7}}], "thresholds": [{"bond dissociation energy at 0 K": "As(vinyl)3 → As(vinyl)2 + C2H3", "eV": {"ωB97M-V": 2.85, "PBE0-D3(BJ)": 2.75, "r²SCAN-D4": 2.52, "B2GP-PLYP-D3(BJ)": 2.9, "CCSD(T)": 2.9}, "agreement": "They agree on its sign, and span 0.38 eV (13% of ωB97M-V's).", "of_which_eV": {"zero-point": -0.19, "spin–orbit": 0.0}}, {"dissociative ionisation": "e⁻ + As(vinyl)3 → As(vinyl)2⁺ + C2H3 + 2 e⁻", "eV": {"ωB97M-V": 10.2, "PBE0-D3(BJ)": 10.15, "r²SCAN-D4": 10.02, "B2GP-PLYP-D3(BJ)": 10.16, "CCSD(T)": 10.33}, "agreement": "They agree on its sign, and span 0.31 eV (3% of ωB97M-V's).", "of_which_eV": {"zero-point": -0.16, "spin–orbit": 0.0}, "dissociation_energy_of_As(vinyl)3⁺_into_these_in_ωB97M-V_eV": 2.34}, {"dissociative ionisation": "e⁻ + As(vinyl)3 → As(vinyl)2 + C2H3⁺ + 2 e⁻", "eV": {"ωB97M-V": 11.31, "PBE0-D3(BJ)": 11.45, "r²SCAN-D4": 11.28, "B2GP-PLYP-D3(BJ)": 11.48, "CCSD(T)": 11.53}, "agreement": "They agree on its sign, and span 0.25 eV (2% of ωB97M-V's).", "of_which_eV": {"zero-point": -0.24, "spin–orbit": 0.0}, "dissociation_energy_of_As(vinyl)3⁺_into_these_in_ωB97M-V_eV": 3.45}, {"dissociative attachment": "e⁻ + As(vinyl)3 → As(vinyl)2⁻ + C2H3", "eV": {"ωB97M-V": 1.6, "PBE0-D3(BJ)": 1.47, "r²SCAN-D4": 1.21, "B2GP-PLYP-D3(BJ)": 1.59, "CCSD(T)": 1.57}, "agreement": "They agree on its sign, and span 0.39 eV (24% of ωB97M-V's).", "of_which_eV": {"zero-point": -0.24, "spin–orbit": 0.0}}, {"dissociative attachment": "e⁻ + As(vinyl)3 → As(vinyl)2 + C2H3⁻", "eV": {"ωB97M-V": 2.15, "PBE0-D3(BJ)": 2.23, "r²SCAN-D4": 2.06, "B2GP-PLYP-D3(BJ)": 2.3, "CCSD(T)": 2.24}, "agreement": "They agree on its sign, and span 0.24 eV (11% of ωB97M-V's).", "of_which_eV": {"zero-point": -0.21, "spin–orbit": 0.0}}, {"ion pair": "e⁻ + As(vinyl)3 → As(vinyl)2⁺ + C2H3⁻ + e⁻", "eV": {"ωB97M-V": 9.5, "PBE0-D3(BJ)": 9.63, "r²SCAN-D4": 9.56, "B2GP-PLYP-D3(BJ)": 9.56, "CCSD(T)": 9.66}, "agreement": "They agree on its sign, and span 0.16 eV (2% of ωB97M-V's).", "of_which_eV": {"zero-point": -0.18, "spin–orbit": 0.0}}]}], "notes": ["In ωB97M-V the lowest dissociative ionisation here is e⁻ + As(vinyl)3 → As(vinyl)2⁺ + C2H3 + 2 e⁻, at 10.20 eV. It's the lowest in the other methods too.", "In ωB97M-V the lowest dissociative attachment here is e⁻ + As(vinyl)3 → As(vinyl)2⁻ + C2H3, at 1.60 eV. It's the lowest in the other methods too."]}, "structures": [{"species": "As(vinyl)3", "spin": "singlet", "in_ωB97X-D3(BJ)": {"parts": [{"part": "As", "count": 1, "Hirshfeld_charge_e": 0.19}, {"part": "vinyl", "count": 3, "distances_Å": {"As–C": 1.94}, "Hirshfeld_charge_e": -0.06}], "angles_degrees": {"C–As–C": [96, 97, 98]}, "zero_point_energy_eV": 3.496, "atoms_Å": "As 0.000 0.000 0.000; C 2.438 1.512 -0.106; C 1.227 1.433 0.449; H 3.133 2.324 0.134; H 2.785 0.761 -0.827; H 0.896 2.194 1.168; C -2.717 1.068 0.052; C -1.493 1.148 -0.471; H -3.532 1.713 -0.296; H -2.958 0.353 0.847; H -1.286 1.866 -1.274; C -0.696 -1.693 2.208; C -0.570 -0.429 1.799; H -0.477 -2.534 1.540; H -1.022 -1.942 3.225; H -0.796 0.401 2.481"}}, {"species": "As(vinyl)3⁺", "spin": "doublet", "⟨S²⟩_in_ωB97M-V": 0.77, "starts_relaxed": {"by the learned potential": 36, "by DFT": 3}, "in_ωB97X-D3(BJ)": {"parts": [{"part": "As", "count": 1, "Hirshfeld_charge_e": 0.48, "Hirshfeld_spin": 0.56}, {"part": "vinyl", "count": 2, "distances_Å": {"As–C": 1.877}, "Hirshfeld_charge_e": 0.17, "Hirshfeld_spin": 0.17}, {"part": "vinyl", "count": 1, "distances_Å": {"As–C": 1.889}, "Hirshfeld_charge_e": 0.16, "Hirshfeld_spin": 0.1}], "angles_degrees": {"C–As–C": [112, 114]}, "zero_point_energy_eV": 3.497, "atoms_Å": "As 0.000 0.000 0.000; C 2.452 1.221 0.692; C 1.521 1.069 -0.261; H 3.336 1.841 0.508; H 2.362 0.762 1.682; H 1.618 1.513 -1.257; C -2.750 0.330 -0.461; C -1.519 0.726 -0.819; H -3.636 0.756 -0.945; H -2.926 -0.416 0.322; H -1.342 1.437 -1.632; C 0.454 -1.356 2.436; C -0.313 -0.459 1.806; H 0.274 -1.598 3.489; H 1.277 -1.882 1.941; H -1.157 0.044 2.289"}}], "run_times": ["ωB97X-D3(BJ) relaxations of a neutral species, with its vibrations, and its single points in four functionals and with spin–orbit coupling, and its ions at that structure, its Hartree–Fock orbitals and its dipole in small fields, in PySCF (16 atoms): 504 s on 8 vCPUs (AMD EPYC).", "CCSD(T) in a quadruple-zeta basis, in PySCF, 3 runs (16 atoms): 362 to 1,812 s each on 16 vCPUs (AMD EPYC, Intel Xeon).", "search over the ions' shapes, conformers and spins, with the learned potential OrbMol-v2, 3 runs (5 to 16 atoms): 47 to 107 s each on 4 vCPUs (AMD EPYC).", "ωB97X-D3(BJ) relaxations of a cation, with its vibrations, and its single points in four functionals and with spin–orbit coupling, in PySCF (16 atoms): 988 s on 8 vCPUs (AMD EPYC).", "ωB97X-D3(BJ) relaxations of an anion, in PySCF (16 atoms): 1,179 s on 8 vCPUs (AMD EPYC).", "ωB97X-D3(BJ) relaxations of a neutral species, with its vibrations, and its single points in four functionals and with spin–orbit coupling, and its ions at that structure, its Hartree–Fock orbitals and its dipole in small fields, in PySCF, 2 runs (5 to 11 atoms): 86 to 1,034 s each on 4 vCPUs (AMD EPYC).", "CCSD(T) in a quadruple-zeta basis, in PySCF, 6 runs (11 atoms): 102 to 622 s each on 8 vCPUs (AMD EPYC, Intel Xeon).", "ωB97X-D3(BJ) relaxations of a cation, with its vibrations, and its single points in four functionals and with spin–orbit coupling, in PySCF, 2 runs (5 to 11 atoms): 48 to 728 s each on 4 vCPUs (AMD EPYC).", "ωB97X-D3(BJ) relaxations of an anion, with its vibrations, and its single points in four functionals and with spin–orbit coupling, in PySCF, 2 runs (5 to 11 atoms): 56 to 982 s each on 4 vCPUs (AMD EPYC).", "CCSD(T) in a quadruple-zeta basis, in PySCF, 3 runs (5 atoms): 15 to 20 s each on 4 vCPUs (AMD EPYC)."]}